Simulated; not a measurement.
{"formula": "Hf2Ni2AlSb", "space_group": "I-42d", "property": "infrared spectrum", "method": {"name": "r²SCAN, from the harmonic vibrations at Γ and the Born charges", "program": "dft", "known_error": "In our tests of r²SCAN on 200 measured infrared and Raman lines of 41 crystals, half of the frequencies were within 1.6% and nine in ten within 7%, soft ones worst, but no intensity was compared with a measurement."}, "notes": ["By symmetry, the optical modes are 2A1 + 4B1, seen in Raman spectra alone; 4B2 + 10E, seen in both Raman and infrared spectra; and 3A2, seen in neither.", "Only a few kinds of bond are examined in naming a mode's motion, so it may also stretch others.", "The lines are at their harmonic, transverse frequencies. Stability away from Γ wasn't calculated. Intensities are areas, averaged over directions and for a mole of the formula as it's written. A relative one has the largest as 100, and is null where symmetry forbids the line. Brackets give the direction of the field that is absorbed. Only the main shares of the kinetic energy are given.", "The values leave out spin–orbit coupling.", "The remaining notes are on the crystal's structure and ground state.", "In an intermetallic compound, boride, carbide or silicide of a transition metal, the gap in r²SCAN can be too wide as well as too narrow."], "caution": "Some of these results are doubtful; see the notes after them.", "structure": {"cell": {"a": 5.984, "c": 11.969}, "sites": [["Hf", "8c", 0, 0, 0.2436], ["Ni", "8d", 0.2467, 0.25, 0.125], ["Al", "4a", 0, 0, 0], ["Sb", "4b", 0, 0, 0.5]], "relaxed_in": "r²SCAN", "starting_structure": "a calculated one from the Open Quantum Materials Database"}, "values": {"infrared_active_lines": 14, "strongest_line_cm-1": 224, "its_intensity_km_per_mol": 434, "total_intensity_km_per_mol": 1812, "highest_polar_longitudinal_frequency_cm-1": 318, "lines": [{"frequency_cm-1": 91, "symmetry": "B1", "relative_intensity": null, "raman_active": true, "kinetic_energy": "Hf 72%, Sb 24%"}, {"frequency_cm-1": 92, "symmetry": "E (⊥ c)", "relative_intensity": 0, "raman_active": true, "kinetic_energy": "Hf 78%, Sb 18%"}, {"frequency_cm-1": 96, "symmetry": "E (⊥ c)", "relative_intensity": 0, "raman_active": true, "kinetic_energy": "Hf 80%"}, {"frequency_cm-1": 110, "symmetry": "E (⊥ c)", "relative_intensity": 0, "raman_active": true, "kinetic_energy": "Hf 78%, Sb 18%"}, {"frequency_cm-1": 134, "symmetry": "A2", "relative_intensity": null, "raman_active": false, "kinetic_energy": "Hf 97%"}, {"frequency_cm-1": 134, "symmetry": "A1", "relative_intensity": null, "raman_active": true, "kinetic_energy": "Hf 97%"}, {"frequency_cm-1": 157, "symmetry": "B2 (∥ c)", "relative_intensity": 0, "raman_active": true, "kinetic_energy": "Sb 73%, Hf 21%"}, {"frequency_cm-1": 172, "symmetry": "B1", "relative_intensity": null, "raman_active": true, "kinetic_energy": "Sb 68%, Hf 22%"}, {"frequency_cm-1": 172, "symmetry": "E (⊥ c)", "relative_intensity": 0, "raman_active": true, "kinetic_energy": "Sb 47%, Ni 35%, Hf 18%"}, {"frequency_cm-1": 189, "symmetry": "E (⊥ c)", "relative_intensity": 0, "raman_active": true, "kinetic_energy": "Ni 50%, Sb 28%, Hf 20%"}, {"frequency_cm-1": 201, "symmetry": "E (⊥ c)", "relative_intensity": 49, "raman_active": true, "kinetic_energy": "Ni 51%, Hf 30%, Sb 17%"}, {"frequency_cm-1": 210, "symmetry": "B2 (∥ c)", "relative_intensity": 81, "raman_active": true, "kinetic_energy": "Ni 84%, Hf 15%"}, {"frequency_cm-1": 212, "symmetry": "A2", "relative_intensity": null, "raman_active": false, "kinetic_energy": "Ni 98%"}, {"frequency_cm-1": 216, "symmetry": "A1", "relative_intensity": null, "raman_active": true, "kinetic_energy": "Ni 97%"}, {"frequency_cm-1": 224, "symmetry": "E (⊥ c)", "relative_intensity": 100, "raman_active": true, "kinetic_energy": "Ni 65%, Sb 19%", "motion": "stretches Ni–Sb"}, {"frequency_cm-1": 234, "symmetry": "B1", "relative_intensity": null, "raman_active": true, "kinetic_energy": "Ni 92%", "motion": "stretches Ni–Sb"}, {"frequency_cm-1": 240, "symmetry": "E (⊥ c)", "relative_intensity": 76, "raman_active": true, "kinetic_energy": "Ni 71%, Sb 18%", "motion": "stretches Ni–Sb"}, {"frequency_cm-1": 242, "symmetry": "A2", "relative_intensity": null, "raman_active": false, "kinetic_energy": "Ni 99%", "motion": "stretches Ni–Sb"}, {"frequency_cm-1": 247, "symmetry": "B2 (∥ c)", "relative_intensity": 40, "raman_active": true, "kinetic_energy": "Ni 89%", "motion": "stretches Ni–Sb"}, {"frequency_cm-1": 296, "symmetry": "E (⊥ c)", "relative_intensity": 21, "raman_active": true, "kinetic_energy": "Al 91%"}, {"frequency_cm-1": 301, "symmetry": "E (⊥ c)", "relative_intensity": 34, "raman_active": true, "kinetic_energy": "Al 89%"}, {"frequency_cm-1": 315, "symmetry": "B2 (∥ c)", "relative_intensity": 15, "raman_active": true, "kinetic_energy": "Al 94%"}, {"frequency_cm-1": 329, "symmetry": "B1", "relative_intensity": null, "raman_active": true, "kinetic_energy": "Al 93%"}]}, "ground_state": {"method": "r²SCAN", "program": "dft", "energy_above_hull_meV_per_atom": 0, "magnetic_order": "none"}, "notes_on_the_results": {"notes": ["The second strongest line, at 210 cm⁻¹, is 81% as strong as the strongest, so a small error could make them change places.", "The Born charges, as means over directions and each element's atoms, are 2.69 for Hf, −3.74 for Ni, 1.14 for Al and 0.96 for Sb."]}, "run_times": {"this_property": ["r²SCAN DFPT Γ-point phonons, permittivity and Born charges with their ground state (12 atoms, 200 k-points, further k-points of its own for the field's response): 2.0 min on 16 vCPUs (AMD EPYC)."]}}